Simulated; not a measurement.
{"subject": "A step of wet etching: the Si–O bond of Si(OSiH₃)F₂–OSiH₃, attacked in water by HF, with no further water molecules", "context": "The cluster is a free molecule that stands for one site of SiO₂, with no lattice to hold it. The etchant is met in dilute HF. Clusters and etchants are crossed systematically, so this needn't be a workable etch, and one step's rate isn't a film's etch rate.", "cluster_smiles": "F[Si:1](F)(O[SiH3])[O:2][SiH3]", "etchant_smiles": "[FH:3]", "numbered_atoms": "1 is the centre, 2 leaves it, and 3 or an atom like it attacks. Protons on N, O, S and halogens are free to move, so the names are of the starting forms.", "total_charge": 0, "method": {"search": "A learned potential (OrbMol-v2), with a correction for the solvent that we fitted to DFT, searched at random for the complexes, intermediates and saddles, with protons passing directly or by way of the other molecules. It kept only paths on which the named etchant breaks the named bond, though a water may bind the centre too, and which leave the cluster's other bonds whole. So an attack by another of the molecules, on another bond or on a capping group may be faster. Most of that search ran on a quicker network that we taught to copy the potential, which then refined the lowest. All structures are closed shells, so no path by way of radicals, or of the solid's own electrons and holes, was searched.", "structures_and_vibrations": "B3LYP-D4 in PySCF, in a C-PCM continuum of water with SMD's radii (but at least 2 Å for metals), then converged the lowest candidates, followed each saddle downhill to both its ends by relaxations in short steps, and gave the vibrations, by differences of its forces. Its basis is def2-SVP on H to F, and def2-TZVP on heavier atoms without the main groups' f functions, with diffuse functions on N, chalcogens and halogens. Every structure, vibration and energy here is from DFT or beyond. ", "energies": "Final energies are single points by PySCF, in the def2-TZVPD basis with density fitting, in SMD's continuum of water at 25 °C, with SMD18's radii for Br and I and at least 2 Å for each metal. Elements past Kr have def2's scalar-relativistic core potentials, and there is no other relativity, no spin–orbit coupling and no counterpoise correction. The second continuum is C-PCM, with 1.2 times the van der Waals radii (1.32 Å for H, and at least 2.4 Å for metals) and no surface tensions. The values in a vacuum are on the same structures. There most ions with two or more negative charges don't bind their last electrons, which only the basis holds in. CCSD(T) is a composite estimate of its basis limit in a vacuum, with ωB97M-V's solvation energy added: Hartree–Fock in quadruple zeta, MP2's correlation extrapolated from triple and quadruple zeta (both by PySCF), and Psi4's DLPNO-CCSD(T) less its local MP2 in triple zeta, with its normal cut-offs, but for a tight one on pairs and looser ones on triples. The bases are jun-cc-pV(n+d)Z for H, B to F and Al to Cl, cc-pwCVnZ for the d block, and aug-cc-pwCVnZ less its highest diffuse shell for the heavier p block, with core potentials from Cu on. The d block's outer cores and the heavier p block's d shells are correlated, and other cores are frozen. On 14 small reactions of ours, the local approximation was 0.014 eV (0.6% of their mean size) from canonical CCSD(T) on average, and at most 0.04 eV (3%), and bound every complex a little too weakly.", "charges_and_bond_orders": "Charges, Wiberg's bond orders (both in intrinsic atomic orbitals) and frontier levels are ωB97M-V's in SMD. Atoms are numbered by their lines in that point's own structure, and angles are in degrees.", "free_energies": "A free energy adds to each method's energy the zero-point and thermal terms of a rigid rotor and harmonic oscillator, with Grimme's free-rotor entropy for soft modes, at 1 mol/L. Each state is the lowest arrangement that was found for it, with no symmetry number or entropy of conformers, so values are for one bond. Changes of conformer and of hydrogen bonds, the moves of protons away from an intermediate's centre or within the reactants' and products' complexes, and a metal's uptake of water are all taken to be fast.", "barriers_and_rates": "The barrier is the largest rise in free energy along the path, from the separate reactants, their complex, or any intermediate that is reached before that rise's top. B3LYP-D4, with estimated thermal terms, judges which minima off the path are so reached. But where such a minimum seemed deep enough to raise the barrier, and its way in lay within about 30 kJ/mol of that top, ωB97M-V at 25 °C settles it for all methods. Every method's barrier is along the path that is lowest by ωB97M-V, which needn't be its own lowest. Rates are Eyring's, with no tunnelling or recrossing. The continuum is that of pure water at 25 °C at every temperature, which is a rough stand-in for a hot or concentrated bath, and its own entropy is counted in the energy. Bringing molecules together costs a gas's entropy here, so a barrier from the separate reactants probably grows too fast with temperature, by roughly 15 kJ/mol in 100 K, and these rates give no reliable activation energy."}, "known_errors": "These calculations missed their check against measurements, in every method. On 31 measured rates of molecules in water, ωB97M-V's barriers are 13 kJ/mol (17%) off on average, which is over a hundredfold in rate. It orders 49 of 53 clearly different pairs of molecules' rates rightly, but its differences are about as far off as the measured ones are large. Against 19 etch rates of Si, Ge and their compounds, each taken as one site's barrier, it's 27 kJ/mol (30%) off, and orders only 16 of 21 clear pairs rightly, so it doesn't predict selectivities. Its 22 activation energies are 30 kJ/mol (51%) too low on average. No molecule tested an oxidation, fluoride's attack on Si, or any bond of Si or Ge but Si–O, and nothing tested HfO₂, ZrO₂, a low-k film or any III–V compound but AlN. For Si–O bonds, ωB97M-V's barriers are 13 kJ/mol (19%) too high on average for four methylsiloxanes with H₃O⁺ and OH⁻, but 30 (30%) too low against six etch rates of silica. In our own tests, three new searches in place of the one, with an earlier and less thorough way of following them up, moved 102 barriers by 4 kJ/mol (6%) on average, 13 of them by over 10, and by at most 26. Converging and vibrating the structures again in a triple-zeta basis on every atom moved 21 smaller cases' barriers by 1.2 kJ/mol (1.4%) on average, and by at most 4. The forces leave out the grid's response. Adding it, on a finer grid, moved 34 structures' free energies by 0.3 kJ/mol on average (0.4% of a typical barrier), and by at most 3.", "separate_reactants": {"about": "The zero of every level is the cluster alone at 1 mol/L, and the etchant together with its waters at 1 mol/L, each in the continuum.", "cluster": {"centre": "Si2", "centre's_charge": 2.09, "centre's_neighbours": [{"atoms": "Si2–O6", "group": "O(Si), which leaves", "length_ang": 1.59, "bond_order": 0.78, "charge": -1.02, "hydrogen_bonds_accepted": 0}, {"atoms": "Si2–F1", "group": "F", "length_ang": 1.597, "bond_order": 0.64, "charge": -0.58, "hydrogen_bonds_accepted": 0, "angle_from_the_leaving_atom": 109}, {"atoms": "Si2–F3", "group": "F", "length_ang": 1.596, "bond_order": 0.64, "charge": -0.58, "hydrogen_bonds_accepted": 0, "angle_from_the_leaving_atom": 109}, {"atoms": "Si2–O4", "group": "O(Si)", "length_ang": 1.589, "bond_order": 0.78, "charge": -1.02, "hydrogen_bonds_accepted": 0, "angle_from_the_leaving_atom": 115}], "highest_filled_eV": -11.351, "lowest_empty_eV": 0.655, "imaginary_modes_counted_as_real_per_cm": ["36i"]}, "etchant_with_its_waters": {"molecules": "HF", "highest_filled_eV": -14.328}}, "mechanism": "associative: the centre takes a new group, and the bond breaks afterwards", "lowest_path_found": [{"point": "the reactants' complex", "molecules": "Si₃H₆O₂F₂ + HF", "free_energy_at_25_C_kJ_per_mol": {"ωB97M-V": 28.1, "PBE0-D3(BJ)": 26.5, "r²SCAN-D4": 25.4, "LC-ωPBE-D3(BJ)": 29.3, "CCSD(T)": 29.2, "ωB97M-V in C-PCM": 28.0}, "energy_without_thermal_terms_by_ωB97M-V_kJ_per_mol": -11.1, "centre": "Si2", "centre's_charge": 2.08, "centre's_neighbours": [{"atoms": "Si2–O6", "group": "O(Si), which leaves", "length_ang": 1.58, "bond_order": 0.8, "charge": -1.01, "hydrogen_bonds_accepted": 0}, {"atoms": "Si2–F1", "group": "F", "length_ang": 1.591, "bond_order": 0.66, "charge": -0.57, "hydrogen_bonds_accepted": 0, "angle_from_the_leaving_atom": 112}, {"atoms": "Si2–F3", "group": "F", "length_ang": 1.591, "bond_order": 0.66, "charge": -0.57, "hydrogen_bonds_accepted": 0, "angle_from_the_leaving_atom": 112}, {"atoms": "Si2–O4", "group": "O(Si)", "length_ang": 1.622, "bond_order": 0.72, "charge": -1.0, "hydrogen_bonds_accepted": 1, "angle_from_the_leaving_atom": 112}]}, {"point": "saddle 1", "what": "Between the two ends of its descents, Si2–F8 forms and H15 moves from F8 to O6.", "unstable_mode_per_cm": "861i", "that_mode_mostly_changes": ["F8–H15", "O6–H15"], "free_energy_at_25_C_kJ_per_mol": {"ωB97M-V": 107.8, "PBE0-D3(BJ)": 109.3, "r²SCAN-D4": 99.4, "LC-ωPBE-D3(BJ)": 109.6, "CCSD(T)": 120.8, "ωB97M-V in C-PCM": 111.6}, "energy_without_thermal_terms_by_ωB97M-V_kJ_per_mol": 68.9, "centre": "Si2", "centre's_charge": 2.05, "centre's_neighbours": [{"atoms": "Si2–O6", "group": "OH(Si), which leaves", "length_ang": 1.706, "bond_order": 0.57, "charge": -0.88, "hydrogen_bonds_accepted": 0}, {"atoms": "Si2–F1", "group": "F", "length_ang": 1.623, "bond_order": 0.59, "charge": -0.59, "hydrogen_bonds_accepted": 0, "angle_from_the_leaving_atom": 95}, {"atoms": "Si2–F3", "group": "F", "length_ang": 1.595, "bond_order": 0.65, "charge": -0.56, "hydrogen_bonds_accepted": 0, "angle_from_the_leaving_atom": 116}, {"atoms": "Si2–O4", "group": "O(Si)", "length_ang": 1.598, "bond_order": 0.78, "charge": -1.01, "hydrogen_bonds_accepted": 0, "angle_from_the_leaving_atom": 120}, {"atoms": "Si2–F8", "group": "F", "length_ang": 2.059, "bond_order": 0.26, "charge": -0.59, "hydrogen_bonds_accepted": 0, "angle_from_the_leaving_atom": 70}], "other_changing_bonds": [{"atoms": "O6–H15", "length_ang": 1.137, "bond_order": 0.47}, {"atoms": "F8–H15", "length_ang": 1.258, "bond_order": 0.3}]}, {"point": "intermediate 1", "what": "an adduct", "molecules": "Si₃H₇O₂F₃", "free_energy_at_25_C_kJ_per_mol": {"ωB97M-V": 24.0, "PBE0-D3(BJ)": 29.8, "r²SCAN-D4": 22.3, "LC-ωPBE-D3(BJ)": 28.0, "CCSD(T)": 31.5, "ωB97M-V in C-PCM": 28.6}, "energy_without_thermal_terms_by_ωB97M-V_kJ_per_mol": -27.0, "note": "It's the same molecule as intermediate 2, but for its conformer and any protons away from the centre, with a like group named as the one that leaves. So no saddle need be crossed between them.", "centre": "Si2", "centre's_charge": 2.05, "centre's_neighbours": [{"atoms": "Si2–O6", "group": "OH(Si), which leaves", "length_ang": 1.969, "bond_order": 0.34, "charge": -0.81, "hydrogen_bonds_accepted": 0}, {"atoms": "Si2–F1", "group": "F", "length_ang": 1.61, "bond_order": 0.63, "charge": -0.58, "hydrogen_bonds_accepted": 0, "angle_from_the_leaving_atom": 85}, {"atoms": "Si2–F3", "group": "F", "length_ang": 1.651, "bond_order": 0.57, "charge": -0.61, "hydrogen_bonds_accepted": 0, "angle_from_the_leaving_atom": 180}, {"atoms": "Si2–O4", "group": "O(Si)", "length_ang": 1.625, "bond_order": 0.71, "charge": -1.02, "hydrogen_bonds_accepted": 0, "angle_from_the_leaving_atom": 83}, {"atoms": "Si2–F8", "group": "F", "length_ang": 1.61, "bond_order": 0.63, "charge": -0.58, "hydrogen_bonds_accepted": 0, "angle_from_the_leaving_atom": 86}]}, {"point": "saddle 2", "what": "Between the two ends of its descents, Si2–O6 breaks.", "unstable_mode_per_cm": "147i", "that_mode_mostly_changes": ["Si2–O6"], "free_energy_at_25_C_kJ_per_mol": {"ωB97M-V": 24.4, "PBE0-D3(BJ)": 30.6, "r²SCAN-D4": 22.3, "LC-ωPBE-D3(BJ)": 30.6, "CCSD(T)": 31.4, "ωB97M-V in C-PCM": 27.7}, "energy_without_thermal_terms_by_ωB97M-V_kJ_per_mol": -22.8, "centre": "Si2", "centre's_charge": 2.08, "centre's_neighbours": [{"atoms": "Si2–O6", "group": "OH(Si), which leaves", "length_ang": 2.255, "bond_order": 0.21, "charge": -0.84, "hydrogen_bonds_accepted": 0}, {"atoms": "Si2–F1", "group": "F", "length_ang": 1.596, "bond_order": 0.65, "charge": -0.57, "hydrogen_bonds_accepted": 0, "angle_from_the_leaving_atom": 81}, {"atoms": "Si2–F3", "group": "F", "length_ang": 1.625, "bond_order": 0.6, "charge": -0.59, "hydrogen_bonds_accepted": 0, "angle_from_the_leaving_atom": 178}, {"atoms": "Si2–O4", "group": "O(Si)", "length_ang": 1.604, "bond_order": 0.74, "charge": -1.02, "hydrogen_bonds_accepted": 0, "angle_from_the_leaving_atom": 80}, {"atoms": "Si2–F8", "group": "F", "length_ang": 1.595, "bond_order": 0.65, "charge": -0.57, "hydrogen_bonds_accepted": 0, "angle_from_the_leaving_atom": 81}]}, {"point": "the products' complex", "molecules": "Si₂H₃OF₃ + SiH₄O", "free_energy_at_25_C_kJ_per_mol": {"ωB97M-V": 9.4, "PBE0-D3(BJ)": 14.6, "r²SCAN-D4": 5.7, "LC-ωPBE-D3(BJ)": 16.3, "CCSD(T)": 13.3, "ωB97M-V in C-PCM": 12.3}, "energy_without_thermal_terms_by_ωB97M-V_kJ_per_mol": -33.8, "centre": "Si2", "centre's_charge": 2.12, "centre's_neighbours": [{"atoms": "Si2–O6", "group": "OH(Si), which leaves", "length_ang": 2.817, "bond_order": 0.06, "charge": -0.88, "hydrogen_bonds_accepted": 0}, {"atoms": "Si2–F1", "group": "F", "length_ang": 1.587, "bond_order": 0.65, "charge": -0.56, "hydrogen_bonds_accepted": 0}, {"atoms": "Si2–F3", "group": "F", "length_ang": 1.586, "bond_order": 0.66, "charge": -0.57, "hydrogen_bonds_accepted": 0}, {"atoms": "Si2–O4", "group": "O(Si)", "length_ang": 1.58, "bond_order": 0.8, "charge": -1.02, "hydrogen_bonds_accepted": 0}, {"atoms": "Si2–F8", "group": "F", "length_ang": 1.594, "bond_order": 0.65, "charge": -0.57, "hydrogen_bonds_accepted": 0}]}], "barrier": {"at_25_C_kJ_per_mol": {"ωB97M-V": 107.8, "PBE0-D3(BJ)": 109.3, "r²SCAN-D4": 99.4, "LC-ωPBE-D3(BJ)": 109.6, "CCSD(T)": 120.8, "ωB97M-V in C-PCM": 111.6}, "range_over_the_methods_kJ_per_mol": 21.4, "that_range_as_percent_of_ωB97M-V's_barrier": 20, "by_ωB97M-V_it_runs": "from the separate reactants to saddle 1", "its_parts_by_ωB97M-V_kJ_per_mol": {"energy_in_a_vacuum": 70.5, "the_continuum": -1.6, "zero_point_energy": 2.2, "thermal_enthalpy": -4.8, "minus_T_times_entropy": 41.5}, "the_same_rise_by_the_structures'_B3LYP-D4_kJ_per_mol": 118.0}, "rates": [{"celsius": 25, "barrier_by_ωB97M-V_kJ_per_mol": 107.8, "log10_of_the_rate_per_second_with_1_mol_per_L_of_etchant": {"ωB97M-V": -6.1, "PBE0-D3(BJ)": -6.3, "r²SCAN-D4": -4.6, "LC-ωPBE-D3(BJ)": -6.4, "CCSD(T)": -8.4, "ωB97M-V in C-PCM": -6.8}, "log10_of_the_dilute_rate_constant_from_the_separate_reactants_by_ωB97M-V_L_per_mol_s": -6.1}, {"celsius": 80, "barrier_by_ωB97M-V_kJ_per_mol": 114.9, "log10_of_the_rate_per_second_with_1_mol_per_L_of_etchant": {"ωB97M-V": -4.1, "PBE0-D3(BJ)": -4.4, "r²SCAN-D4": -2.9, "LC-ωPBE-D3(BJ)": -4.4, "CCSD(T)": -6.1, "ωB97M-V in C-PCM": -4.7}}], "another_path": {"mechanism": "associative: the centre takes a new group, and the bond breaks afterwards", "points": ["the reactants' complex", {"point": "saddle 3", "what": "Between the two ends of its descents, Si2–F8 forms and H15 moves from F8 to O4.", "unstable_mode_per_cm": "846i", "that_mode_mostly_changes": ["F8–H15", "O4–H15"], "free_energy_at_25_C_kJ_per_mol": {"ωB97M-V": 108.1, "PBE0-D3(BJ)": 109.6, "r²SCAN-D4": 99.7, "LC-ωPBE-D3(BJ)": 109.9, "CCSD(T)": 121.0, "ωB97M-V in C-PCM": 112.1}, "energy_without_thermal_terms_by_ωB97M-V_kJ_per_mol": 68.7, "centre": "Si2", "centre's_charge": 2.05, "centre's_neighbours": [{"atoms": "Si2–O6", "group": "O(Si), which leaves", "length_ang": 1.598, "bond_order": 0.78, "charge": -1.01, "hydrogen_bonds_accepted": 0}, {"atoms": "Si2–F1", "group": "F", "length_ang": 1.595, "bond_order": 0.65, "charge": -0.56, "hydrogen_bonds_accepted": 0, "angle_from_the_leaving_atom": 118}, {"atoms": "Si2–F3", "group": "F", "length_ang": 1.623, "bond_order": 0.59, "charge": -0.59, "hydrogen_bonds_accepted": 0, "angle_from_the_leaving_atom": 102}, {"atoms": "Si2–O4", "group": "OH(Si)", "length_ang": 1.706, "bond_order": 0.57, "charge": -0.88, "hydrogen_bonds_accepted": 0, "angle_from_the_leaving_atom": 120}, {"atoms": "Si2–F8", "group": "F", "length_ang": 2.061, "bond_order": 0.26, "charge": -0.59, "hydrogen_bonds_accepted": 1, "angle_from_the_leaving_atom": 89}], "other_changing_bonds": [{"atoms": "O4–H15", "length_ang": 1.136, "bond_order": 0.47}, {"atoms": "F8–H15", "length_ang": 1.26, "bond_order": 0.3}]}, {"point": "intermediate 2", "what": "an adduct", "molecules": "Si₃H₇O₂F₃", "free_energy_at_25_C_kJ_per_mol": {"ωB97M-V": 24.3, "PBE0-D3(BJ)": 30.2, "r²SCAN-D4": 22.6, "LC-ωPBE-D3(BJ)": 28.3, "CCSD(T)": 31.9, "ωB97M-V in C-PCM": 29.0}, "energy_without_thermal_terms_by_ωB97M-V_kJ_per_mol": -27.2, "note": "It's the same molecule as intermediate 1, but for its conformer and any protons away from the centre, with a like group named as the one that leaves. So no saddle need be crossed between them.", "centre": "Si2", "centre's_charge": 2.05, "centre's_neighbours": [{"atoms": "Si2–O6", "group": "O(Si), which leaves", "length_ang": 1.625, "bond_order": 0.71, "charge": -1.02, "hydrogen_bonds_accepted": 0}, {"atoms": "Si2–F1", "group": "F", "length_ang": 1.611, "bond_order": 0.62, "charge": -0.58, "hydrogen_bonds_accepted": 0, "angle_from_the_leaving_atom": 121}, {"atoms": "Si2–F3", "group": "F", "length_ang": 1.611, "bond_order": 0.62, "charge": -0.58, "hydrogen_bonds_accepted": 0, "angle_from_the_leaving_atom": 122}, {"atoms": "Si2–O4", "group": "OH(Si)", "length_ang": 1.96, "bond_order": 0.35, "charge": -0.81, "hydrogen_bonds_accepted": 0, "angle_from_the_leaving_atom": 83}, {"atoms": "Si2–F8", "group": "F", "length_ang": 1.652, "bond_order": 0.57, "charge": -0.61, "hydrogen_bonds_accepted": 0, "angle_from_the_leaving_atom": 97}]}, "intermediate 1", "saddle 2", "the products' complex"], "barrier_at_25_C_kJ_per_mol": {"ωB97M-V": 108.1, "PBE0-D3(BJ)": 109.6, "r²SCAN-D4": 99.7, "LC-ωPBE-D3(BJ)": 109.9, "CCSD(T)": 121.0, "ωB97M-V in C-PCM": 112.1}}, "net_reaction": {"about": "That bond's reaction with the neutral reagent, between separate molecules in the continuum with no explicit water, each at 1 mol/L but for water, which is pure. Against eight measured equilibria, ωB97M-V's net reactions are 28 kJ/mol (109%) too favourable for the four in which HF replaces a borate's OH, and 6 (47%) off on average for the rest. Against the NBS tables (Wagman et al., J. Phys. Chem. Ref. Data 11, Suppl. 2, 1982), ωB97M-V in SMD hydrates a lone HF 14 kJ/mol (43%) too weakly, and a water 4 kJ/mol (16%) too strongly, which by itself makes the side with HF too high.", "smiles": "F + F[Si](F)(O[SiH3])O[SiH3] >> F[Si](F)(F)O[SiH3] + O[SiH3]", "free_energy_at_25_C_kJ_per_mol": {"ωB97M-V": -13.7, "PBE0-D3(BJ)": -11.6, "r²SCAN-D4": -17.3, "LC-ωPBE-D3(BJ)": -9.1, "CCSD(T)": -13.4, "ωB97M-V in C-PCM": -10.6}, "energy_without_thermal_terms_by_ωB97M-V_kJ_per_mol": -11.5}, "starts_in_the_search": 15440, "series": ["Si–OSiH₃, with F or OSiH₃ on the centre, in which what changes is the number of OSiH₃ groups on the centre", "Si(OSiH₃)–OSiH₃, with OH or F on the centre, in which what changes is the number of F groups on the centre", "Si(OSiH₃)F₂–OSiH₃ with each etchant"], "structures_ang": {"the separate cluster": ["F 0.261 2.665 0.626", "Si -0.542 1.388 0.104", "F -1.991 1.951 -0.260", "O 0.155 0.840 -1.214", "Si 0.895 -0.224 -2.245", "O -0.681 0.331 1.283", "Si -0.407 -1.057 2.145", "H 0.279 -0.064 -3.579", "H 0.693 -1.600 -1.737", "H 2.336 0.105 -2.293", "H 0.588 -1.880 1.422", "H 0.105 -0.674 3.479", "H -1.691 -1.781 2.269"], "the reactants' complex": ["F -1.080 0.543 2.159", "Si -0.133 0.726 0.895", "F 0.469 2.192 1.040", "O -1.053 0.681 -0.440", "Si -1.022 -0.242 -1.865", "O 1.007 -0.367 0.859", "Si 2.297 -1.370 1.152", "F -3.043 2.413 -0.373", "H -2.142 0.267 -2.679", "H 0.282 -0.025 -2.523", "H -1.207 -1.660 -1.497", "H 2.021 -2.133 2.388", "H 2.425 -2.275 -0.009", "H 3.508 -0.536 1.308", "H -2.330 1.784 -0.414"], "saddle 1": ["F 0.432 -1.872 1.063", "Si 0.808 -0.575 0.165", "F 2.391 -0.595 0.361", "O 0.231 -0.995 -1.265", "Si -0.040 -0.418 -2.805", "O -0.040 0.542 1.137", "Si -1.032 0.506 2.544", "F 1.078 1.337 -0.553", "H -0.549 -1.565 -3.586", "H 1.228 0.078 -3.383", "H -1.050 0.661 -2.754", "H -2.163 -0.389 2.241", "H -1.438 1.909 2.728", "H -0.193 0.000 3.645", "H 0.335 1.377 0.462"], "intermediate 1": ["F -1.716 -1.714 -1.013", "Si -0.736 -0.456 -1.235", "F -1.876 0.461 -1.998", "O -0.402 0.594 -0.041", "Si -0.831 2.109 0.495", "O 0.622 -1.549 -0.319", "Si 1.500 -1.074 1.077", "F 0.213 -0.584 -2.530", "H -0.018 2.364 1.704", "H -0.528 3.111 -0.552", "H -2.273 2.130 0.826", "H 2.386 -2.230 1.328", "H 0.560 -0.873 2.192", "H 2.281 0.135 0.765", "H 0.818 -2.424 -0.701"], "saddle 2": ["F -1.708 -1.724 -0.954", "Si -0.891 -0.406 -1.331", "F -2.080 0.398 -2.093", "O -0.491 0.622 -0.166", "Si -0.793 2.119 0.500", "O 0.756 -1.570 -0.323", "Si 1.522 -1.090 1.100", "F 0.088 -0.598 -2.576", "H -0.001 2.192 1.745", "H -0.365 3.164 -0.457", "H -2.239 2.241 0.788", "H 2.466 -2.173 1.455", "H 0.510 -0.915 2.162", "H 2.248 0.173 0.856", "H 0.978 -2.434 -0.707"], "the products' complex": ["F 0.829 0.823 1.927", "Si -0.713 0.992 1.596", "F -0.927 2.322 0.759", "O -1.417 -0.294 1.007", "Si -1.689 -1.351 -0.253", "O 0.566 0.565 -0.877", "Si 2.123 -0.019 -0.966", "F -1.381 1.308 3.009", "H -2.797 -2.220 0.201", "H -2.096 -0.599 -1.457", "H -0.479 -2.161 -0.495", "H 2.179 -1.141 -0.008", "H 2.418 -0.494 -2.340", "H 3.104 1.028 -0.592", "H 0.280 1.240 -1.511"], "saddle 3": ["F -2.254 -0.775 -0.704", "Si -0.750 -0.638 -0.191", "F -0.715 -1.914 0.811", "O -0.491 0.527 1.028", "Si -0.225 0.555 2.730", "O 0.420 -1.002 -1.217", "Si 1.285 -0.381 -2.499", "F -0.810 1.257 -0.998", "H -1.434 -0.005 3.360", "H -0.024 1.981 3.035", "H 0.972 -0.266 2.983", "H 2.159 -1.476 -2.969", "H 0.358 0.035 -3.574", "H 2.097 0.764 -2.035", "H -0.589 1.338 0.240"], "intermediate 2": ["F 1.525 -0.066 2.116", "Si 0.522 0.771 1.172", "F 1.031 2.255 0.808", "O 1.661 0.180 -0.310", "Si 1.126 -0.698 -1.686", "O -0.644 0.036 0.312", "Si -2.276 -0.279 0.387", "F -0.435 1.271 2.422", "H 0.587 -1.996 -1.248", "H 0.138 0.114 -2.417", "H 2.363 -0.872 -2.477", "H -2.609 -1.029 -0.842", "H -2.569 -1.095 1.587", "H -3.027 0.996 0.436", "H 2.606 0.413 -0.260"]}, "run_times": ["search by a learned potential (OrbMol-v2) plus a model of solvation, 2 runs (13 to 15 atoms): 125 to 978 s each on 16 vCPUs (AMD EPYC, Intel Xeon).", "convergence of saddles, with the descents to their ends, by B3LYP-D4 in C-PCM water, in PySCF, 4 runs (15 atoms): 275 to 517 s each on 8 vCPUs (AMD EPYC, Intel Xeon).", "relaxation of the lowest candidates by B3LYP-D4 in C-PCM water, in PySCF, 4 runs (15 atoms): 167 to 217 s each on 8 vCPUs (AMD EPYC, Intel Xeon).", "vibrations by B3LYP-D4 in C-PCM water, in PySCF, 8 runs (13 to 15 atoms): 110 to 238 s each on 16 vCPUs (AMD EPYC, Intel Xeon).", "relaxation of the lowest candidates by B3LYP-D4 in C-PCM water, in PySCF, 4 runs (2 to 13 atoms): 12 to 272 s each on 4 vCPUs (AMD EPYC).", "search by a learned potential (OrbMol-v2) plus a model of solvation, 3 runs (2 to 9 atoms): 11 to 175 s each on 4 vCPUs (AMD EPYC).", "vibrations by B3LYP-D4 in C-PCM water, in PySCF, 3 runs (2 to 9 atoms): 7 to 130 s each on 4 vCPUs (AMD EPYC).", "def2-TZVPD single points in PySCF, in four functionals in SMD water, and in ωB97M-V also in C-PCM and a vacuum, 11 runs (2 to 15 atoms): 11 to 255 s each on 4 vCPUs (AMD EPYC)."]}